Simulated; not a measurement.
{"formula": "VB", "space_group": "Cmcm", "property": "electric field gradients and quadrupole couplings", "method": {"name": "r²SCAN", "program": "dft", "known_error": "In our tests on 74 crystals, 83 quadrupole couplings of various elements lay typically 10% from the measured ones, and within 25% four times in five, though small ones can be far off."}, "notes": ["The gradients are for atoms at rest. Vzz is the tensor's principal value of largest size. A coupling is the size of eQVzz/h, for the isotope's tabulated quadrupole moment Q (Stone, IAEA, INDC(NDS)-0833, 2021)."], "caution": "Some of these results are doubtful; see the notes after them.", "structure": {"cell": {"a": 3.031, "b": 8.004, "c": 2.957}, "sites": [["V", "4c", 0, 0.1476, 0.25], ["B", "4c", 0, 0.4373, 0.25]], "relaxed_in": "r²SCAN", "starting_structure": "a measured one from the Crystallography Open Database"}, "values": {"sites": {"V": {"Vzz_1e21_V_per_m2": -1.21, "asymmetry": 0.93, "isotope": "51V", "quadrupole_coupling_size_MHz": 1.53, "highest_NQR_line_MHz": 0.297}, "B": {"Vzz_1e21_V_per_m2": 0.11, "asymmetry": 0.04, "Vzz_axis": "along c", "isotope": "11B", "quadrupole_coupling_size_MHz": 0.107, "highest_NQR_line_MHz": 0.053}}}, "ground_state": {"method": "r²SCAN", "program": "dft", "energy_above_hull_meV_per_atom": 0, "magnetic_order": "none"}, "notes_on_the_results": {"notes": ["By Löwdin's projections, B's p orbital along the axis of Vzz holds 0.86 electrons, and the two across it 0.95 each on average. These counts move charge from anions to cations, so they compare only between sites with like neighbours, and to about 0.03 electron. So small an imbalance says little about the gradient.", "At V, a coarser mesh of k-points may change the gradient by up to a quarter, or by 0.04 × 10²¹ V/m² where it is small.", "Where the asymmetry is near 1, Vzz's sign and axis say little."]}, "run_times": {"this_property": ["r²SCAN single point with electric field gradients, 2 runs (4 atoms): 7 s (10,800 k-points) and 15 s (27,000 k-points) on 16 vCPUs (Intel Xeon).", "r²SCAN single point (4 atoms, 5,760 k-points): 18 s on 4 vCPUs (Intel Xeon).", "Together these used 7.1 vCPU-minutes."]}}